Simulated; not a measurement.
{"formula": "La2Mg15Ag2", "space_group": "R-3m", "property": "optical response and colour of a metal", "method": {"name": "r²SCAN", "program": "dft", "known_error": "In our tests on 21 metals, its reflectance near 633 nm missed the measured one by 4 percentage points in the median, but by 19 to 28 in copper, TiN and AuAl₂, and in an earlier test by 38 in VN."}, "notes": ["The spectrum is that of independent particles, without local fields or spin–orbit coupling. The free electrons' damping isn't calculated, but taken as 0.1 eV. The transitions between bands are smeared by 0.1 eV, and their lifetimes, which would smooth peaks and dips, are left out.", "A reflectance is a flat surface's at normal incidence, and the colour is that of its mirror reflection in daylight. They and ε are means over polarisations. The film is free-standing and has that mean ε, and the sunlight is AM1.5G. The sphere is far smaller than the wavelength, and a value for a range is a mean over photon energy. The dip is the lowest clear local minimum from 390 to 750 nm, and its place is only rough.", "r²SCAN misplaces the f levels of La, so the transitions from or to them are unreliable.", "The lowest plasmon is taken as the first energy at which ε₁ rises through zero with an ε₂ under 2, or under 5 if that zero is sharp. The strongest peak of energy loss can lie far higher. Over 8 eV ε₁ often grazes zero, so the plasmon can be many eV wide, and another zero could have counted. Its energy hasn't been tested against measurement."], "values": {"unscreened_plasma_energy_of_free_electrons_eV": 2.98, "least_unscreened_plasma_energy_over_polarisations_eV": 2.65, "polarisation_of_plasmon_and_onset": "along c", "lowest_plasmon_eV": 10.37, "interband_onset_eV": null, "reflectance_percent": {"450 nm": 65, "550 nm": 66, "633 nm": 71, "650 nm": 72}, "permittivity_at_633_nm": {"ε1": -14, "ε2": 18}, "dip_in_reflectance": {"wavelength_nm": 490, "reflectance_percent": 62}, "interband_ε2": {"0.5 eV": 118, "0.75 eV": 66, "1 eV": 38, "1.25 eV": 32, "1.5 eV": 34, "2 eV": 17, "3 eV": 12, "5 eV": 2.2}, "plasmonic_quality_−ε1/ε2_at_633_nm": 0.82, "colour_CIELAB": {"L*": 85, "a*": 3, "b*": 2, "C*": 4}, "sunlight_absorbed_by_an_opaque_piece_percent": 30, "daylight_through_a_10_nm_film_percent": 25, "width_of_hyperbolic_range_eV": 0.0, "absorption_of_a_small_sphere_in_water_um2_per_um3": {"400 to 700 nm": 15, "700 to 1350 nm": 3.9}, "mean_interband_ε2_from_800_to_2500_nm": 51}, "structure": {"cell": {"a": 10.191, "c": 15.085}, "sites": [["La", "6c", 0, 0, 0.3306], ["Mg", "9d", 0.5, 0, 0.5], ["Mg", "18f", 0.2932, 0, 0], ["Mg", "18h", 0.1661, 0.8339, 0.4861], ["Ag", "6c", 0, 0, 0.0991]], "relaxed_in": "r²SCAN", "starting_structure": "a calculated one from the Alexandria database"}, "ground_state": {"method": "r²SCAN", "program": "dft", "energy_above_hull_meV_per_atom": 53, "magnetic_order": "none"}, "notes_on_the_results": {"notes": ["The free electrons' plasma energy is 2.98 eV (2.7 across c and 3.6 along c). The plasmon is given for light polarised along c, where the crystal conducts best. With the transitions between bands, the lowest plasmon lies at 10.37 eV, where that polarisation's ε₁ rises through zero and ε₂, with the free electrons' part, is 0.28.", "For light polarised along c, the ε₂ of the transitions between bands is already over 1 at 0.3 eV, the lowest energy that is looked at, so no onset is given. A clear window, in which it stays under 1 just above the plasmon, is looked for only where the plasmon lies under 5 eV.", "The absorption of a small sphere of it in water has no strong, clear peak between 0.5 and 5 eV, but rises to 232 μm² per μm³ by 5 eV. The sphere's plasmon needs ε₁ near −3.5 and a small ε₂."]}, "run_times": {"this_property": ["r²SCAN single point with independent-particle optics (19 atoms, 175 k-points, 256 bands, k·p interpolation between the k-points): 56 s on 16 vCPUs (AMD EPYC)."]}}